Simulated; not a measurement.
{"formula": "Mg3Rh3Sn", "space_group": "R-3m", "property": "plasma frequency and Fermi velocity", "method": {"name": "r²SCAN", "program": "The DFT code and BoltzTraP2 26.3.1", "known_error": "In our tests on 28 metals, its plasma frequencies missed the measured ones by 13% in the median and were mostly too high, most of all in the magnets Fe and FeSn, at 1.7 and 2.6 times the measured."}, "notes": ["BoltzTraP2 interpolated the bands from 189 irreducible k-points. The sums over the Fermi surface are at 300 K, without spin–orbit coupling. The plasma frequency is Drude's, unscreened. All electrons are taken to have one mean free path λ, which isn't calculated. Correlations that make electrons heavier are left out."], "values": {"plasma_frequency_eV": 3.64, "rms_fermi_velocity_1e5_m_per_s": 7.72, "resistivity_times_mean_free_path_1e-16_ohm_m2": 29.9, "lowest_plasma_frequency_eV": 3.37, "highest_plasma_frequency_eV": 3.77, "resistivity_times_mean_free_path_along_best_axis_1e-16_ohm_m2": 26.8, "resistivity_times_mean_free_path_along_worst_axis_1e-16_ohm_m2": 38.8}, "structure": {"cell": {"a": 8.756, "c": 5.388}, "sites": [["Mg", "9d", 0.5, 0, 0.5], ["Rh", "9e", 0.5, 0, 0], ["Sn", "3b", 0, 0, 0.5]], "relaxed_in": "r²SCAN", "starting_structure": "a calculated one from the Alexandria database"}, "ground_state": {"method": "r²SCAN", "program": "dft", "energy_above_hull_meV_per_atom": 7, "magnetic_order": "none"}, "notes_on_the_results": {"notes": ["The plasma frequency is 3.77 eV in the ab plane and 3.37 along c, with a root mean square of 3.64. On their own k-mesh, these sums have 0.14 states per eV and atom at the Fermi level.", "The resistivity times λ is 26.8 × 10⁻¹⁶ Ω m² in the ab plane and 38.8 along c, with a harmonic mean of 29.9."]}, "run_times": {"this_property": ["r²SCAN single point with band energies, 2 runs (7 atoms, 8×8×8 k-mesh): 13 s (bands at 85 k-points) and 18 s (bands at 189 k-points) on 4 vCPUs (AMD EPYC).", "r²SCAN single point with band energies (7 atoms, 8×8×8 k-mesh, bands at 320 k-points): 14 s on 16 vCPUs (AMD EPYC).", "BoltzTraP2, band interpolation and Boltzmann transport, 2 runs (7 atoms, 3 bands): 9 s (189 irreducible k-points) and 10 s (85 irreducible k-points) on 4 vCPUs (AMD EPYC).", "Together these used 7.1 vCPU-minutes."]}}